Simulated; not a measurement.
{"formula": "SrZr(PO4)2", "space_group": "P-1", "property": "point defect", "of": {"defect": "Nb on Zr's site"}, "method": {"name": "DD-RSH-CAM supercell at one k-point, with the atoms held where r²SCAN left them after a search in PBEsol, and corrected for its size", "program": "VASP 6.6.1, with our DFT code for the band gap and the permittivities, and pydefect 0.10.1 for the correction", "known_error": "Seventeen donors' levels were 0.19 eV from measured ones on average, but the six deeper than 0.1 eV were 0.4 off and the worst 1.7."}, "notes": ["Charges from +1 to −1 were calculated, in a supercell of 96 atoms whose images lie 10.8 Å apart. There, at one mean-value k-point, away from Γ, VASP relaxed twelve defect structures with PBEsol, and then, with r²SCAN, the best at each charge that the defect held. A relaxation stops, often at its first step in the second functional, once it is predicted to gain under 4 meV more in the first or 8 meV in the second, and that gain is counted. One that runs out of steps may have up to 50 meV left. The size correction (after Kumagai and Oba) uses a static permittivity of 8.6 to 11.8 by axis.", "Where Nb has a partly filled d or f shell, its levels are less sure, since its structures and spins come from semilocal functionals, and a hybrid too can misplace such a shell.", "Each charge's spin was chosen at a k-point that splits degenerate levels, and in PBEsol unless another came close there, so a higher one may be the true one. Only the nearest neighbours are listed, so longer bonds may be left out.", "The remaining notes are on the crystal's structure and ground state.", "The gap in r²SCAN is typically 20 to 30% too narrow, by our tests."], "structure": {"cell": {"a": 5.143, "b": 7.753, "c": 7.911, "alpha": 92.6, "beta": 95.97, "gamma": 90.35}, "sites": [["Sr", "2i", 0.1988, 0.0241, 0.2705], ["Zr", "2i", 0.1614, 0.5268, 0.2224], ["P", "2i", 0.2847, 0.2492, 0.872], ["P", "2i", 0.2995, 0.7098, 0.6251], ["O", "2i", 0.0617, 0.6858, 0.7281], ["O", "2i", 0.0878, 0.2574, 0.7091], ["O", "2i", 0.192, 0.4175, 0.9663], ["O", "2i", 0.2387, 0.0872, 0.961], ["O", "2i", 0.2697, 0.5803, 0.4732], ["O", "2i", 0.3105, 0.8971, 0.5778], ["O", "2i", 0.4301, 0.7266, 0.1679], ["O", "2i", 0.4518, 0.3335, 0.2594]], "relaxed_in": "r²SCAN", "starting_structure": "a calculated one from the Materials Project"}, "values": {"host_band_gap_eV": 8.42, "stable_charges": [1, 0, -1], "transition_levels": [{"charges": "+1/0", "above_valence_band_eV": 4.22, "below_conduction_band_eV": 4.2}, {"charges": "0/-1", "above_valence_band_eV": 5.8, "below_conduction_band_eV": 2.62}]}, "ground_state": {"method": "r²SCAN", "program": "our DFT code", "energy_above_hull_meV_per_atom": 5, "magnetic_order": "none"}, "notes_on_the_results": {"notes": ["VASP then ran DD-RSH-CAM on three of the defect's structures and on the perfect cell, with the atoms held. Those are the states that were stable in r²SCAN or might become so, with any other spin that lay lowest in PBEsol but that neither of the two could hold, and the hybrid hasn't tested any other charge. The valence-band top is the perfect cell's highest level, moved by r²SCAN's step from its k-point to the true top, and the gap of 8.4 eV is DD-RSH-CAM's by our DFT code. DD-RSH-CAM's share of exact exchange falls from 100% at short range to 33% at long range, which is the inverse of the crystal's electronic permittivity, and is half way between at 0.3 Å. Where a band edge is made of d levels whose shell isn't full, DD-RSH-CAM's gap can be far too wide: by 1 to 3 eV in the monoxides from MnO to NiO (Liu et al., 2020, J. Phys.: Condens. Matter 32, 015502). In our tests it is 0.7 eV too wide in TiO₂, whose shell is empty, and in LiCoO₂, whose cobalt has no moment, it is 6.5 eV where HSE06 gives 4.2.", "As the Fermi level rises through the gap, the defect's charge goes from +1 to 0, then −1. (+1/0) lies 4.22 eV above the valence-band top and 4.20 eV below the conduction-band bottom. (0/−1) lies 5.80 eV above the valence-band top and 2.62 eV below the conduction-band bottom.", "Counting from the valence-band top, the study from r²SCAN's energies, in HSE06's gap of 6.1 eV, has (+1/0) at 3.40 eV; (0/−1) at 4.69 eV. That puts (+1/0) 2.70 eV and (0/−1) 1.41 eV below HSE06's conduction-band bottom.", "At a charge of +1, it has 7 O at 1.96 to 2.22 Å, where Zr had 7 O at 2.03 to 2.29 Å. At a charge of 0, with one unpaired electron and 93% of the atoms' spin on one Nb, it has 7 O at 1.96 to 2.25 Å, where Zr had 7 O at 2.03 to 2.29 Å. At a charge of −1, with two unpaired electrons and 97% of the atoms' spin on one Nb, it has 7 O at 2.07 to 2.33 Å, where Zr had 7 O at 2.03 to 2.29 Å."]}, "run_times": {"this_property": ["Our DFT code, r²SCAN DFPT permittivity and Born charges with their ground state (24 atoms, 36 k-points, further k-points of its own for the field's response): 16 s on 16 vCPUs (AMD EPYC).", "Our DFT code, RPA@r²SCAN dielectric matrix at one q-point with its ground state (24 atoms, 2 k-points, 1,307 empty bands, 150 eV screening cutoff): 33 s on 16 vCPUs (AMD EPYC).", "Our DFT code, DD-RSH-CAM single point (24 atoms, 16 k-points): 62 s on 16 vCPUs (AMD EPYC).", "Our DFT code, DD-RSH-CAM's screened stand-in single point with band energies (24 atoms, 16 k-points, bands at 2 k-points): 82 s on 16 vCPUs (AMD EPYC).", "Our DFT code, r²SCAN single point (24 atoms, 36 k-points): 18 s on 4 vCPUs (Intel Xeon).", "Our DFT code, HSE06 single point with band energies (24 atoms, 16 k-points, bands at 2 k-points): 95 s on 16 vCPUs (AMD EPYC).", "Our DFT code, r²SCAN single point with band energies (24 atoms, 64 k-points, bands at 4 k-points): 11 s on 16 vCPUs (AMD EPYC).", "Our DFT code, r²SCAN DFPT Γ-point phonons, permittivity and Born charges with their ground state (24 atoms, 36 k-points, further k-points of its own for the field's response): 63 s on 16 vCPUs (AMD EPYC).", "pydefect, finite-size charge corrections, 13 runs: 2 to 3 s each on 4 vCPUs (AMD EPYC), summing to 28 s.", "Its runs, timed or not, include those on the perfect crystal, and the semilocal search for the defect's structures."]}}